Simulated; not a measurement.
{"formula": "(O2)SnF5", "space_group": "C2", "property": "refractive index and optical absorption", "method": {"name": "r²SCAN+rVV10 by independent particles, moved to HSE06's gap, without excitons, local fields, phonons or spin–orbit coupling", "program": "dft", "known_error": "We have no test on magnets, and in our tests on 54 other crystals with direct gaps over 1.2 eV, it missed the refractive index measured below the gap by 3% on average."}, "notes": ["Local fields, which are strong in an O–O pair, would lower the index most along its bond, and can halve the birefringence.", "The onsets share the error of HSE06's gap. We have no test on such magnets, and in our tests on 44 magnetic insulators of 3d metals HSE06 missed the measured gap by 0.7 eV on average.", "Coordinates of k are in the reciprocal axes of the conventional cell.", "The remaining notes are on the crystal's structure and ground state.", "Where the moments lie on non-metals, the gap in r²SCAN+rVV10 can be far narrower than a hybrid functional's.", "r²SCAN+rVV10 can choose the wrong magnetic order, or give one to a crystal that really has none."], "caution": "Some of these results are doubtful; see the notes after them.", "structure": {"cell": {"a": 9.008, "b": 4.094, "c": 6.628, "beta": 117.82}, "sites": [["Sn", "2a", 0, 0, 0], ["O", "2b", 0, 0.5297, 0.5], ["O", "2b", 0, 0.8076, 0.5], ["F", "2a", 0, 0.4984, 0], ["F", "4c", 0.1397, -0.0063, 0.843], ["F", "4c", 0.1917, 0.9956, 0.2969]], "relaxed_in": "r²SCAN+rVV10", "starting_structure": "a calculated one from the Alexandria database"}, "values": {"refractive_index_at_long_wavelengths": 1.67, "electronic_permittivity": 2.79, "refractive_index_at_589_nm": 1.77, "refractive_index_at_589_nm_by_polarisation": {"at 8° from a": 1.54, "along b": 1.72, "nearly perpendicular to the ab plane": 2.01}, "birefringence_at_long_wavelengths": 0.347, "birefringence_at_589_nm": 0.469, "abbe_number": 6.8, "onset_of_direct_absorption_at_1_per_μm_eV": 2.87, "onset_above_band_gap_eV": 0.01, "onset_of_direct_absorption_at_10_per_μm_eV": 2.92, "direct_absorption_at_589_nm_per_μm": 0, "efficiency_of_an_ideal_solar_cell_0.5_μm_thick_by_direct_absorption_percent": 4.5}, "ground_state": {"method": "r²SCAN+rVV10", "program": "dft", "energy_above_hull_meV_per_atom": 0, "magnetic_order": "ferromagnetic", "kind_of_order_is_decided_in_this_method": false}, "notes_on_the_results": {"notes": ["Every transition is moved up by 1.67 eV, which makes the least direct gap 2.87 eV, as in HSE06. That is also its band gap, to within 0.02 eV.", "The transition across r²SCAN+rVV10's least direct gap, at a point near k = (0.57, 0.02, 0.11), is forbidden or nearly so: its Kane energy 2|p|²/m is under 0.01 eV. No transition at that point up to 3.0 eV higher has a mean Kane energy of 1 eV. But absorption is strong just above that gap, so the transition across the least direct gap doesn't describe the edge.", "Up to 10 eV, the mean ε₂, smoothed, has peaks of 2.2 at 3.4 eV, 3.6 at 4.0 eV and 2.5 at 4.6 eV.", "Sunlight (AM1.5G) offers 2.7 mA/cm² above the band gap of 2.86 eV, of which a film 500 nm thick on a mirror, with no reflection at its front, absorbs 1.9. With only the radiative loss of a perfect absorber with that gap, a film's efficiency would be 4.5%. That is as uncertain as the absorption near the edge.", "The shift exceeds the gap that it corrects, so the strength of the absorption near the edge is uncertain. Where that absorption is strong, the index is uncertain too, even at long wavelengths. In a magnet one shift for all transitions is crude, and those within an ion's own shell, which colour many such crystals, are missing. Local fields would lower the index and the absorption most for light polarised perpendicular to its chains.", "The remaining notes are on the crystal's structure and ground state.", "The magnetic order is undecided, since the lowest states are too close to rank with confidence."]}, "run_times": {"this_property": ["HSE06 single point with band energies (8 atoms, 60 k-points, bands at 8 k-points, spin-polarised): 27 s on 16 vCPUs (AMD EPYC).", "r²SCAN+rVV10 single point with independent-particle optics, 2 runs (8 atoms, 384 k-points, spin-polarised): 30 s (1 k-point for the optics, 11 empty bands) and 2.4 min (25 empty bands) on 16 vCPUs (AMD EPYC).", "Together these used 53 vCPU-minutes."]}}